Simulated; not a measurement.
{"formula": "Co2FeAl", "space_group": "Fm-3m", "property": "dilute substitutional solute", "of": {"solute": "Ni"}, "method": {"name": "r²SCAN supercell, relaxed in a fixed cell and corrected for its strain", "program": "dft", "known_error": "In pure non-magnetic metals, plain r²SCAN missed 22 measured heats of solution by 0.13 eV on average and up to 0.5, 32 changes of volume by 0.6 Å³ and up to 3.8, with transition metals' the worst, and 18 bindings with a vacancy by 0.07 eV and up to 0.2, and all three heats at saturation were 0.3 to 0.7 eV too high; no compound was checked; no magnet was checked in this functional."}, "notes": ["Those differ slightly, which adds to the error of any difference between the runs, and can by itself fail a check.", "One atom of Ni took the place of one of Co or Fe or Al in a ferromagnetic supercell of 64 atoms that repeats every 9.8 Å, and the atoms were relaxed in the fixed cell. Each of three unlike sites was calculated.", "No site between the atoms was calculated. Each relaxation kept its starting symmetry, so a lower form with less would have been missed. Zero-point motion and the entropy of vibrations are left out.", "The remaining notes are on the crystal's structure and ground state.", "r²SCAN can give a metal moments that are too large, or that the real one lacks, and can choose the wrong order."], "structure": {"cell": {"a": 5.659}, "sites": [["Co", "8c", 0.25, 0.25, 0.25], ["Fe", "4a", 0, 0, 0], ["Al", "4b", 0.5, 0.5, 0.5]], "relaxed_in": "r²SCAN", "starting_structure": "a calculated one from the Materials Project"}, "values": {"replaces": "Co", "heat_of_solution_from_its_element_eV": -0.76, "chemical_potential_of_the_replaced_atom_for_that_heat_from_its_element_eV": -0.45, "heat_of_solution_at_saturation_eV": -0.07, "change_of_volume_Å3_per_solute_atom": 1.8, "solute_moment_μB": 0.6}, "ground_state": {"method": "r²SCAN", "program": "dft", "energy_above_hull_meV_per_atom": 0, "magnetic_order": "ferromagnetic"}, "notes_on_the_results": {"notes": ["Its heat of solution on Co is −0.76 eV, counted from ferromagnetic fcc Ni (space group Fm-3m), so dissolving it gives off heat. That is for the growth of the host that favours the solute most, with a chemical potential, counted from the element at 0 K, of −0.45 eV for Co, in equilibrium with solid CoAl from the Materials Project and solid Fe₃Al from our own calculations. It would be 0.27 eV on Fe and 0.33 eV on Al, in the growth that favours each. So those differences aren't site preferences. In a growth in which the host is poorest in Co, the Ni prefers the site of Co to that of Fe by 1.48 eV. In a growth in which the host is poorest in Fe, the Ni prefers the site of Co to that of Fe by 0.57 eV. In a growth in which the host is poorest in Al, the Ni prefers the site of Co to that of Fe by 0.62 eV. At saturation the heat on Co is −0.07 eV, with chemical potentials, counted from the elements at 0 K, of −0.23 eV for Ni and 0.00 eV for Co, in equilibrium with solid Fe₃Co₄Al from Alexandria and solid NiAl from the Materials Project. That heat depends on how stable solid Fe₃Co₄Al really is, for which only a predicted structure was used. With little or no cost even then, it may dissolve far beyond the dilute limit, or form a compound that isn't listed.", "Relaxing moves the nearest atoms: 4 Fe by 0.04 Å outwards on average; 4 Al by 0.01 Å outwards on average; 6 Co by 0.01 Å inwards on average. By the cell's stress and the host's bulk modulus, each atom of Ni would swell the crystal by 1.8 Å³, or 16% of a mean atom's volume. The Ni has a moment of 0.58 μB, along the host's. It changes the crystal's net moment by +0.79 μB."]}, "run_times": {"this_property": ["Choice of a supercell: 3 s on 16 vCPUs (Intel Xeon).", "r²SCAN single point, 3 runs (4 atoms, 3,456 k-points, spin-polarised): 8 to 10 s each on 4 vCPUs, summing to 27 s.", "r²SCAN single point, 6 runs (64 atoms, spin-polarised): from 24 s (3×3×3 k-mesh) to 2.4 min (6×6×6 k-mesh) on 16 vCPUs (AMD EPYC), summing to 6.7 min.", "r²SCAN relaxation in a fixed cell, 6 runs (64 atoms, 3×3×3 k-mesh, spin-polarised): from 29 s to 53 s (both of those: 3 steps) on 16 vCPUs (AMD EPYC), summing to 4.2 min.", "r²SCAN single point, 3 runs (64 atoms, 3×3×3 k-mesh, spin-polarised): 82 s to 1.9 min each on 16 vCPUs (AMD EPYC), summing to 4.9 min.", "Together these used 4.2 vCPU-hours.", "Its runs, timed or not, include those on the perfect crystal, but not any shared ones behind its elements' energies and its competing phases."]}}